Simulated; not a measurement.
{"formula": "Ba4Zn3Si", "space_group": "Pmm2", "property": "plasma frequency and Fermi velocity", "method": {"name": "r²SCAN", "program": "The DFT code and BoltzTraP2 26.3.1", "known_error": "In our tests on 28 metals, its plasma frequencies missed the measured ones by 13% in the median and were mostly too high, most of all in the magnets Fe and FeSn, at 1.7 and 2.6 times the measured."}, "notes": ["BoltzTraP2 interpolated the bands from 352 irreducible k-points. The sums over the Fermi surface are at 300 K, without spin–orbit coupling. The plasma frequency is Drude's, unscreened. All electrons are taken to have one mean free path λ, which isn't calculated. Correlations that make electrons heavier are left out.", "These are the figures of the magnetic order that is given, and can change much with that order.", "The remaining notes are on the crystal's structure and ground state.", "r²SCAN can give a metal moments that are too large, or that the real one lacks, and can choose the wrong order."], "caution": "The crystal's structure or ground state is in some doubt; see the notes after the results.", "values": {"plasma_frequency_eV": 2.22, "rms_fermi_velocity_1e5_m_per_s": 3.09, "resistivity_times_mean_free_path_1e-16_ohm_m2": 32.9, "lowest_plasma_frequency_eV": 1.29, "highest_plasma_frequency_eV": 3.11, "resistivity_times_mean_free_path_along_best_axis_1e-16_ohm_m2": 18.0, "resistivity_times_mean_free_path_along_worst_axis_1e-16_ohm_m2": 82.0, "spin_polarisation_of_current_percent": -7}, "structure": {"cell": {"a": 4.535, "b": 5.306, "c": 11.237}, "sites": [["Ba", "1a", 0, 0, 0], ["Ba", "1b", 0, 0.5, 0.5033], ["Ba", "1c", 0.5, 0, 0.7075], ["Ba", "1d", 0.5, 0.5, 0.2039], ["Zn", "1a", 0, 0, 0.3096], ["Zn", "1b", 0, 0.5, 0.8129], ["Zn", "1c", 0.5, 0, 0.3969], ["Si", "1d", 0.5, 0.5, 0.9028]], "relaxed_in": "r²SCAN", "starting_structure": "a calculated one from the Alexandria database"}, "ground_state": {"method": "r²SCAN", "program": "dft", "energy_above_hull_meV_per_atom": 52, "magnetic_order": "ferromagnetic", "kind_of_order_is_decided_in_this_method": false}, "notes_on_the_results": {"notes": ["The plasma frequency is 3.11 eV along a, 1.87 along b and 1.29 along c, with a root mean square of 2.22.", "The resistivity times λ is 18.0 × 10⁻¹⁶ Ω m² along a, 42.4 along b and 82.0 along c, with a harmonic mean of 32.9.", "The mean plasma frequency is 1.51 eV for the majority spin and 1.63 eV for the minority spin, which add in squares. In these sums the two spins have 0.35 and 0.32 states per eV and atom, with root-mean-square velocities of 2.91 and 3.27 × 10⁵ m/s. With one relaxation time, the current's spin polarisation is 7%, in favour of the minority spin.", "The remaining notes are on the crystal's structure and ground state.", "The magnetic order is undecided, since no order with opposed spins was tried."]}, "run_times": {"this_property": ["r²SCAN single point with band energies, 5 runs (8 atoms, 336 k-points, spin-polarised): from 39 s (bands at 64 k-points) to 74 s (bands at 352 k-points) on 16 vCPUs (AMD EPYC), summing to 4.5 min.", "BoltzTraP2, band interpolation and Boltzmann transport, 3 runs (8 atoms, 11 bands): from 4 s (64 irreducible k-points) to 4 s (352 irreducible k-points) on 4 vCPUs (AMD EPYC), summing to 12 s.", "Together these used 73 vCPU-minutes."]}}